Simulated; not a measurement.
{"formula": "ZnInAlTeSe3", "space_group": "P1", "property": "Bader charges", "method": {"name": "r²SCAN+rVV10, with Bader's analysis of the density", "program": "our DFT code", "known_error": "In our tests on over 100 crystals, our DFT code's and VASP's mean charges of an element differed by 0.01 e in the median, and by about 0.3 e at most, in perchlorates, where our DFT code's match a calculation with all the electrons."}, "notes": ["A Bader charge is not an oxidation state: in a salt it's usually smaller, and in an alloy it also counts how the atoms share the space.", "Our own script averages the atoms' charges, and gives any maximum of the density on a bond between two like atoms of a non-metal or metalloid to those atoms.", "The values leave out spin–orbit coupling.", "The remaining notes are on the crystal's structure and ground state.", "The gap in r²SCAN+rVV10 is typically 20 to 30% too narrow, by our tests."], "structure": {"cell": {"a": 5.679, "b": 5.689, "c": 7, "alpha": 112.79, "beta": 113.14, "gamma": 90.7}, "sites": [["Zn", "1a", 0, 0, 0], ["In", "1a", 0.2275, 0.7398, 0.4872], ["Al", "1a", 0.4854, 0.516, 0.0021], ["Te", "1a", 0.6385, 0.1592, 0.73], ["Se", "1a", 0.1011, 0.6071, 0.7556], ["Se", "1a", 0.3877, 0.3604, 0.2429], ["Se", "1a", 0.8361, 0.891, 0.2421]], "relaxed_in": "r²SCAN+rVV10", "starting_structure": "a calculated one from the Open Quantum Materials Database"}, "values": {"mean_charges_e": {"Zn": 0.76, "In": 1.05, "Al": 2.16, "Te": -0.81, "Se": -1.05}, "mean_basin_volumes_Å3": {"Zn": 15.3, "In": 21.4, "Al": 6.8, "Te": 40.8, "Se": 34.6}}, "ground_state": {"method": "r²SCAN+rVV10", "program": "our DFT code", "energy_above_hull_meV_per_atom": 33, "magnetic_order": "none"}, "run_times": {"this_property": ["Our DFT code, r²SCAN+rVV10 single point with Bader charges (7 atoms, 240 k-points): 20 s on 16 vCPUs (AMD EPYC)."]}}